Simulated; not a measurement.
{"formula": "ZnSiP2", "space_group": "I-42d", "property": "relaxed structure and formation energy", "method": {"name": "r²SCAN", "program": "dft", "known_error": "On compounds other than oxides and halides in our tests, it missed measured formation enthalpies by 0.06 eV per atom and volumes by 1.6% on average. Its competing phases and elements may have used one too. Put on one zero, their energies agreed within 0.13 meV per atom in nine of ten, but about one magnetic run in fifty ended in another state."}, "notes": ["A learned potential took the relaxation's first steps, and DFT finished it. No distortion of lower symmetry was looked for, except any that an order of spins or orbitals brings, so the crystal may be unstable against one.", "The hull is built from a list of measured and predicted phases of these elements, in the same method. Most of those were relaxed by a learned potential and then loosely by DFT, which in a few left the potential's cell as it was.", "The formation energy is relative to hcp Zn, diamond Si and black P (measured enthalpies usually start from red P or else from white P, which lies higher).", "Our list of phases has no other structure of this formula, so none was compared.", "The relaxed crystal is itself among the listed phases, one from the Materials Project.", "The gap in r²SCAN is typically 20 to 30% too narrow, by our tests."], "values": {"formation_energy_eV_per_atom": -0.404, "energy_above_hull_meV_per_atom": 0, "cohesive_energy_eV_per_atom": 3.63, "band_gap_eV": 1.55, "gap_is_direct": true, "least_direct_gap_eV": 1.55, "density_g_per_cm3": 3.41, "volume_Å3_per_atom": 18.92, "magnetic_order": "none", "dimensions_of_bonding": 3, "is_polar": false, "nearest_neighbours_Å": {"Si–P": 2.26, "Zn–P": 2.36}, "neighbours": {"Zn": "4 P at 2.36 Å [ZnP₄ tetrahedron]", "Si": "4 P at 2.26 Å [SiP₄ tetrahedron]", "P": "2 Si at 2.26 Å and 2 Zn at 2.36 Å"}, "shortest_distances_of_other_pairs_Å": {"Zn–Zn": 3.75, "Zn–Si": 3.75, "Si–Si": 3.75}, "lowest_mixture_of_other_formulas": [{"formula": "ZnP2", "space_group": "P4_32_12", "share_of_atoms": 0.75, "formation_energy_eV_per_atom": -0.331, "structure_is_from": "the Materials Project"}, {"formula": "Si", "share_of_atoms": 0.25}], "energy_above_that_mixture_meV_per_atom": -156}, "measured": ["Measured: band gap 2.07 eV (chalcopyrite, 298 K, pseudodirect, possibly indirect).", "Measured: band gap 2.07 eV (chalcopyrite).", "Measured: band gap 2.1 eV (chalcopyrite).", "Measured: density 3.35 g/cm³ (chalcopyrite, pycnometric).", "Measured: density 3.39 g/cm³ (X-ray).", "Measured: formation enthalpy -123.9 kJ/mol.", "Measured: formation enthalpy -0.321 eV/atom.", "Measured: smallest direct gap 2.96 eV (300 K, electroreflectance)."], "structure": {"cell": {"a": 5.378, "c": 10.466}, "sites": [["Zn", "4a", 0, 0, 0], ["Si", "4b", 0, 0, 0.5], ["P", "8d", 0.2668, 0.25, 0.125]], "relaxed_in": "r²SCAN", "before_relaxation": {"source": "a calculated one from the Open Quantum Materials Database", "space_group": "I-42d", "cell": {"a": 5.412, "c": 10.493}, "sites": [["Zn", "4a", 0, 0, 0], ["Si", "4b", 0, 0, 0.5], ["P", "8d", 0.2675, 0.25, 0.125]]}}, "notes_on_the_results": {"notes": ["Through its 4 P, Zn shares corners with 4 Zn (Zn–P–Zn 105°) and 8 Si. Through its 4 P, Si shares corners with 8 Zn and 4 Si (Si–P–Si 112°).", "No moments survive from a start with parallel spins.", "The band gap is direct, at Γ."]}, "run_times": {"relaxation_and_ground_state": ["r²SCAN single point, 2 runs (8 atoms): 5 s (245 k-points) and 6 s (75 k-points, spin-polarised) on 4 vCPUs (AMD EPYC).", "r²SCAN relaxation (8 atoms, 75 k-points, 4 steps): 7 s on 4 vCPUs (AMD EPYC).", "r²SCAN single point with band energies, 2 runs (8 atoms, 75 k-points): 5 s (bands at 11 k-points) and 8 s (bands at 61 k-points) on 4 vCPUs (AMD EPYC).", "Together these used 2.1 vCPU-minutes."]}}